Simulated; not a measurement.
{"formula": "Ag2In2SiSe6", "space_group": "Cc", "property": "electronic permittivity and Born charges", "method": {"name": "HSE06 perturbation theory, with the ions held, on the structure from r²SCAN+rVV10", "program": "dft", "known_error": "In our tests of HSE06 on 19 crystals without moments, the electronic permittivity was typically 2% from the measured one, and at worst 35% too low."}, "notes": ["The structure's stability wasn't tested in HSE06.", "The remaining notes are on the crystal's structure and ground state.", "r²SCAN+rVV10 puts Cu's and Ag's filled d levels too high, so such a compound's gap is typically 0.6 to 1.1 eV too narrow, and can close."], "caution": "Some of these results are doubtful; see the notes after them.", "values": {"electronic_permittivity": null, "refractive_index": null, "principal_refractive_indices": null, "birefringence": null, "reflectance_below_the_gap": null, "electronic_polarisability_Å3_per_formula_unit": null, "electronic_permittivity_tensor": null, "born_charges_e": null}, "structure": {"cell": {"a": 12.702, "b": 7.45, "c": 12.642, "beta": 109.45}, "sites": [["Ag", "4a", 0, 0.0918, 0], ["Ag", "4a", 0.2013, 0.2931, 0.6633], ["In", "4a", 0.0198, 0.4047, 0.3087], ["In", "4a", 0.3376, 0.0598, 0.0079], ["Si", "4a", 0.2723, 0.2356, 0.25], ["Se", "4a", 0.0107, 0.2617, 0.494], ["Se", "4a", 0.1962, 0.0058, 0.8043], ["Se", "4a", 0.1976, 0.2674, 0.0619], ["Se", "4a", 0.2285, 0.4796, 0.335], ["Se", "4a", 0.392, 0.2391, 0.6214], ["Se", "4a", 0.4598, 0.2466, 0.2946]], "relaxed_in": "r²SCAN+rVV10", "starting_structure": "a calculated one from the Materials Project"}, "ground_state": {"method": "r²SCAN+rVV10", "program": "dft", "energy_above_hull_meV_per_atom": 0, "magnetic_order": "none"}, "notes_on_the_results": {"notes": ["Those differ slightly, which adds to the error of any difference between the runs, and can by itself fail a check.", "The numbers that follow are only as calculated, and are too unsure to count as results. The response to a field didn't converge with the k-points of our usual mesh, and no finer one was run.", "Electronic permittivity ε∞, with the ions held: 6.32 along b, and from 6.65 to 6.88 in the plane of a and c, with a mean of 6.62. Well below the gap and above the vibrations, the mean gives a refractive index of 2.572, and the birefringence is 0.109.", "Born charges in e, as means over directions, with their range over an element's sites: Ag +1.24 to +1.26, In +2.83, Si +2.59, Se −1.84 to −1.76.", "Where the gap without exact exchange is narrow or closed, as it is here, HSE06's electronic permittivity can be far off."]}, "run_times": {"this_property": ["HSE06 single point (22 atoms, 18 k-points): 84 s on 16 vCPUs (Intel Xeon).", "HSE06 DFPT permittivity and Born charges with their ground state (22 atoms, 18 k-points): 30 min on 32 vCPUs (Intel Xeon).", "r²SCAN DFPT permittivity and Born charges with their ground state (22 atoms, 18 k-points): 7.9 min on 16 vCPUs (Intel Xeon).", "r²SCAN DFPT permittivity and Born charges with their ground state (22 atoms, 48 k-points, 216-point k-mesh for the density and further k-points of its own for the field's response): 16 s on one H100 GPU.", "Together these used 19 vCPU-hours and 16 s of an H100."]}}